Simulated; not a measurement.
{"formula": "Nb3Ga2N", "space_group": "P4_132", "property": "relaxed structure and formation energy", "method": {"name": "r²SCAN", "program": "dft", "known_error": "On alloys and other crystals with few anions or none in our tests, it missed measured formation enthalpies by 0.05 eV per atom and volumes by 1.5% on average. Its competing phases and elements may have used any of our builds. Put on one zero, their energies agreed within 0.13 meV per atom in nine of ten, but about one magnetic run in fifty ended in another state."}, "notes": ["A learned potential took the relaxation's first steps, and DFT finished it. No distortion of lower symmetry was looked for, except any that an order of spins or orbitals brings, so the crystal may be unstable against one.", "The hull is built from a list of measured and predicted phases of these elements, in the same method. Most of those were relaxed by a learned potential and then loosely by DFT, which in a few left the potential's cell as it was.", "In our tests the cohesive energies of 22 transition metals missed by 0.4 eV per atom on average, and a compound carries its elements' errors in proportion.", "The states at the Fermi level are averaged over about 0.1 eV.", "The formation energy is relative to bcc Nb, α-Ga and N₂ molecules.", "Our list of phases has no other structure of this formula, so none was compared."], "structure": {"cell": {"a": 7.004}, "sites": [["Nb", "12d", 0.125, 0.2047, 0.4547], ["Ga", "8c", 0.0695, 0.0695, 0.0695], ["N", "4a", 0.375, 0.375, 0.375]], "relaxed_in": "r²SCAN", "before_relaxation": {"source": "a calculated one from the Alexandria database", "space_group": "P4_132", "cell": {"a": 7.061}, "sites": [["Nb", "12d", 0.125, 0.2053, 0.4553], ["Ga", "8c", 0.0694, 0.0694, 0.0694], ["N", "4a", 0.375, 0.375, 0.375]]}}, "values": {"formation_energy_eV_per_atom": -0.74, "energy_above_hull_meV_per_atom": 0, "cohesive_energy_eV_per_atom": 5.7, "band_gap_eV": 0.0, "states_at_fermi_level_per_eV_per_atom": 0.34, "unenhanced_sommerfeld_coefficient_mJ_per_K2_per_mol_of_atoms": 0.79, "density_g_per_cm3": 8.36, "volume_Å3_per_atom": 14.31, "magnetic_order": "none", "dimensions_of_bonding": 3, "is_polar": false, "nearest_neighbours_Å": {"Nb–N": 2.19, "Ga–Ga": 2.6}, "neighbours": {"Nb": "2 N at 2.19 Å (156° apart), 6 Ga (2 at 2.89, 2 at 2.90 and 2 at 2.99 Å) and 6 Nb (2 at 2.92 and 4 at 2.95 Å)", "Ga": "3 Ga at 2.60 Å and 9 Nb (3 at 2.89, 3 at 2.90 and 3 at 2.99 Å)", "N": "6 Nb at 2.19 Å"}, "lowest_mixture_of_other_formulas": [{"formula": "Nb10Ga6N", "space_group": "P-31m", "share_of_atoms": 0.521, "formation_energy_eV_per_atom": -0.571, "structure_is_by_analogy": true}, {"formula": "NbN", "space_group": "P-62m", "share_of_atoms": 0.272, "formation_energy_eV_per_atom": -1.338, "structure_is_by_analogy": true}, {"formula": "Nb5Ga13", "space_group": "Cmmm", "share_of_atoms": 0.207, "formation_energy_eV_per_atom": -0.363, "structure_is_from": "the Materials Project"}], "energy_above_that_mixture_meV_per_atom": -4}, "notes_on_the_results": {"notes": ["The relaxed crystal is itself among the listed phases, one built by analogy with a form of Nb₃Al₂N.", "No lower state came from starting with parallel spins."]}, "run_times": {"relaxation_and_ground_state": ["The learned potential PET-MAD, first guess at the structure, which DFT may not use (24 atoms): 19 s on 4 vCPUs (AMD EPYC).", "r²SCAN single point, 5 runs (24 atoms): from 30 s (5×5×5 k-mesh, light settings) to 68 s (5×5×5 k-mesh, spin-polarised, light settings) on 4 vCPUs (Intel Xeon), summing to 4.2 min.", "r²SCAN relaxation (24 atoms, 108 k-points, 5 steps): 11 s on 16 vCPUs (AMD EPYC).", "r²SCAN single point with band energies (24 atoms, 128 k-points, bands at 48 k-points): 16 s on 16 vCPUs (AMD EPYC).", "Together these used 25 vCPU-minutes."]}}